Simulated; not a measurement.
{"formula": "Ti2Pt2InSb", "space_group": "I-42d", "property": "Raman spectrum", "method": {"name": "harmonic modes at Γ, from force constants, Born charges and Raman tensors by perturbation theory in r²SCAN, with Placzek's formula for a powder's areas at 532 nm and 300 K, off resonance", "program": "The DFT code, with our own scripts for the modes, their symmetries and their areas", "known_error": "In our tests on 40 insulators, half of 110 measured Raman lines were met within 1.4%, and nine in ten within 7%; the line of largest area was the one that is measured strongest in 8 of 10 crystals (whose spectra we took from memory), and no efficiency was set against a measured one."}, "notes": ["Strongest means of largest area. Widths aren't calculated, and a narrow line may stand taller.", "Only a few kinds of bond are examined in naming a mode's motion, so it may also stretch others.", "Polar modes are given at their transverse frequencies, with only the Raman area that is scattered within about 15 cm⁻¹ of those. Their longitudinal and oblique waves scatter at other frequencies, and are left out of the lines, the total and the shares.", "Stability away from Γ wasn't calculated.", "The values leave out spin–orbit coupling.", "The remaining notes are on the crystal's structure and ground state.", "In an intermetallic compound, boride, carbide or silicide of a transition metal, the gap in r²SCAN can be too wide as well as too narrow.", "With spin–orbit coupling a gap in r²SCAN is usually too narrow, so it needn't be nearer the real one than the gap without."], "caution": "Some of these results are doubtful; see the notes after them.", "values": {"lines_allowed_by_symmetry": 20, "strongest_line_cm-1": 213, "strongest_line_percent_of_area": 56, "strongest_line_efficiency_1e-9_per_cm_per_sr": 7800, "total_efficiency_1e-9_per_cm_per_sr": 14000, "lines": [{"frequency_cm-1": 85, "symmetry": "E", "area_percent_of_strongest": "<1", "kinetic_energy_and_motion": "Pt 63%, In 26%"}, {"frequency_cm-1": 85, "symmetry": "E", "area_percent_of_strongest": 1, "kinetic_energy_and_motion": "Pt 67%, Sb 19%"}, {"frequency_cm-1": 99, "symmetry": "B2", "area_percent_of_strongest": 3, "kinetic_energy_and_motion": "Pt 63%, In 18%, Sb 18%"}, {"frequency_cm-1": 100, "symmetry": "B1", "area_percent_of_strongest": "<1", "kinetic_energy_and_motion": "Pt 63%, In 25%"}, {"frequency_cm-1": 128, "symmetry": "A1", "area_percent_of_strongest": "<1", "kinetic_energy_and_motion": "Pt 100%"}, {"frequency_cm-1": 131, "symmetry": "E", "area_percent_of_strongest": 3, "kinetic_energy_and_motion": "In 40%, Sb 40%, Ti 20%"}, {"frequency_cm-1": 131, "symmetry": "B1", "area_percent_of_strongest": "<1", "kinetic_energy_and_motion": "Sb 39%, In 37%, Ti 22%"}, {"frequency_cm-1": 160, "symmetry": "E", "area_percent_of_strongest": "<1", "kinetic_energy_and_motion": "In 41%, Pt 33%, Ti 21%"}, {"frequency_cm-1": 168, "symmetry": "E", "area_percent_of_strongest": "<1", "kinetic_energy_and_motion": "Sb 39%, Pt 29%, Ti 18%; stretches Pt–Sb"}, {"frequency_cm-1": 179, "symmetry": "B2", "area_percent_of_strongest": "<1", "kinetic_energy_and_motion": "In 52%, Pt 39%"}, {"frequency_cm-1": 180, "symmetry": "E", "area_percent_of_strongest": 4, "kinetic_energy_and_motion": "Sb 38%, Pt 37%, In 23%; stretches Pt–Sb"}, {"frequency_cm-1": 186, "symmetry": "B1", "area_percent_of_strongest": "<1", "kinetic_energy_and_motion": "Sb 37%, Pt 36%, In 27%; stretches Pt–Sb"}, {"frequency_cm-1": 186, "symmetry": "B2", "area_percent_of_strongest": 3, "kinetic_energy_and_motion": "Sb 56%, Pt 35%; stretches Pt–Sb"}, {"frequency_cm-1": 213, "symmetry": "E", "area_percent_of_strongest": 100, "kinetic_energy_and_motion": "Ti 87%"}, {"frequency_cm-1": 215, "symmetry": "B2", "area_percent_of_strongest": 49, "kinetic_energy_and_motion": "Ti 85%"}, {"frequency_cm-1": 238, "symmetry": "A1", "area_percent_of_strongest": 13, "kinetic_energy_and_motion": "Ti 100%"}, {"frequency_cm-1": 243, "symmetry": "E", "area_percent_of_strongest": "<1", "kinetic_energy_and_motion": "Ti 77%"}, {"frequency_cm-1": 249, "symmetry": "E", "area_percent_of_strongest": "<1", "kinetic_energy_and_motion": "Ti 82%"}, {"frequency_cm-1": 257, "symmetry": "B1", "area_percent_of_strongest": "<1", "kinetic_energy_and_motion": "Ti 77%"}, {"frequency_cm-1": 263, "symmetry": "E", "area_percent_of_strongest": "<1", "kinetic_energy_and_motion": "Ti 80%"}], "optical_modes_by_where_symmetry_allows_them": {"Raman": "2A1 + 4B1", "Raman and infrared": "4B2 + 10E", "neither Raman nor infrared": "3A2"}, "mean_electronic_permittivity": 19.15}, "structure": {"cell": {"a": 6.185, "c": 12.414}, "sites": [["Ti", "8c", 0, 0, 0.245], ["Pt", "8d", 0.2559, 0.25, 0.125], ["In", "4a", 0, 0, 0], ["Sb", "4b", 0, 0, 0.5]], "relaxed_in": "r²SCAN", "starting_structure": "a calculated one from the Open Quantum Materials Database"}, "ground_state": {"method": "r²SCAN", "program": "dft", "energy_above_hull_meV_per_atom": 0, "magnetic_order": "none"}, "notes_on_the_results": {"notes": ["A spectrum might not resolve the strongest and the line at 214.6 cm⁻¹. As one line, they would have an efficiency of 11630 × 10⁻⁹ per cm and steradian, but only vibrations that symmetry makes equal count as one line here.", "With a least direct gap of only 0.92 eV in r²SCAN, the Raman strengths are rough, and in our test a gap of 1.2 eV gave ZnO the wrong strongest line. They grow fast as a gap narrows, so any error in the gap shows in them, and a laser of 2.33 eV that is near the real gap, or above it, gives other strengths, by resonance."]}, "run_times": {"this_property": ["r²SCAN DFPT Γ-point phonons, permittivity and Born charges with their ground state (12 atoms, 5×5×5 k-mesh, further k-points of its own for the field's response): 1.8 min on 16 vCPUs (Intel Xeon).", "r²SCAN DFPT Raman tensors and χ⁽²⁾ with their ground state (12 atoms, 4×4×4 k-mesh, 6×6×6 k-mesh for the density and further k-points of its own for the field's response): 7.1 min on 16 vCPUs (Intel Xeon).", "Together these used 2.4 vCPU-hours."]}}